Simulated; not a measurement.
{"material": "amorphous Si₅₆N₄₄ at 2.384 g/cm³", "family": "covalent amorphous films", "design": {"base": "Si", "second": "N", "second_percent": 44, "third": null, "third_percent": 0, "fourth": null, "fourth_percent": 0, "packing": 85}, "nominal_atomic_percent": {"N": 44.0, "Si": 56.0}, "method": "One cell of this glass, which learned potentials quenched from the melt and DFT then relaxed. One cell's values scatter about the glass's. Springs hindered gas molecules from forming while it was hot, and where there is Si they also hinder any O from bonding to C or H. The density is an input. So fast a quench leaves far more dangling bonds than a real film has, and the composition may really crystallise or unmix. VASP then calculated the cells in r²SCAN+rVV10 at one k-point, without spin. A cell counts as relaxed if no force is over 0.15 eV/Å. A learned potential proposes how the ions follow a strain or a field, and directions in which it slides are pinned. That can leave one cell's modulus a fifth too high. The moduli are Voigt's averages, an upper bound. Neighbours are counted within 0.4 Å of the sum of their covalent radii but not across four-membered rings, and their means are over the atoms other than hydrogen. The mean bond length averages each kind of bond's median, and leaves out bonds to hydrogen. The formation energy is from the elements' crystals and molecules, whose runs had their own cutoff and k-meshes, with no correction. The electrons' responses are plain r²SCAN's. The spectrum is of independent electrons on a finer mesh, with the empty bands raised by HSE06's shift. The index is at 633 nm, from ε∞ in a finite field, with that spectrum's dispersion. A defect's absorption can pull a cell's index below √ε∞.", "check_against_measurements": {"summary": "Against measurements on deposited films, at their measured densities, this method's mean error, and its root-mean-square error in a change, were: Young's modulus 15% high and 31% (9 cases, and 4 with no value); index 31% high and 76% (10 cases, and 7 with no value); dielectric constant κ 4% low and 23% (13 cases, and 1 with no value). Over amorphous materials of all sorts, they were 1% high and 2% for 50 bond lengths, and 1% high and 13% for 53 coordination numbers. The index did no better than predicting no change. No formation energy or thermal conductivity was compared.", "properties": {"Young's modulus": {"bar": "missed, with an error in a change of 31%, against a bar of 22% and 143% for predicting no change", "least_change_taken_as_resolved": "37%"}, "dielectric constant κ": {"bar": "missed, with an error in a change of 23%, against a bar of 15% and 40% for predicting no change", "least_change_taken_as_resolved": "27%"}, "mean bond length": {"bar": "missed, with an error in a change of 2.7% among films, against a bar of 2% and 22% for predicting no change", "least_change_taken_as_resolved": "4%"}, "mean coordination number": {"bar": "missed, with an error in a change of 13% (15% among films), against a bar of 10% and 69% for predicting no change", "least_change_taken_as_resolved": "17%"}}, "failed": {"refractive index": "an error in a change of 76%, against a bar of 3.5% and 18% for predicting no change"}}, "atoms_in_the_cell": {"N": 44, "Si": 56}, "density_g_per_cm3": 2.384, "youngs_modulus_gpa": 163.637, "mean_coordination": 3.48, "mean_bond_length_angstrom": 1.912, "formation_energy_ev_per_atom": -0.704, "pressure_gpa": -6.131, "bulk_modulus_gpa": 93.803, "shear_modulus_gpa": 67.66, "failures": [], "structure_from_the_learned_potential": {"cubic_cell_side_angstrom": 11.51, "positions_angstrom": {"N": [[2.525, 5.911, 8.436], [1.422, 10.215, 10.658], [4.297, 4.756, 1.249], [3.656, 1.921, 1.175], [5.05, 2.596, 10.864], [4.666, 6.249, 10.401], [5.691, 0.232, 10.378], [4.584, 1.681, 8.124], [2.102, 0.183, 8.4], [5.027, 5.951, 5.774], [7.36, 7.147, 9.339], [7.547, 10.396, 5.723], [5.112, 3.081, 5.801], [3.365, 8.994, 3.448], [4.488, 7.659, 1.276], [5.102, 8.883, 5.604], [3.365, 0.3, 3.528], [9.409, 11.422, 7.492], [10.987, 0.076, 9.34], [2.771, 1.662, 6.042], [2.793, 7.471, 6.009], [2.065, 3.03, 8.439], [1.085, 1.525, 2.297], [9.771, 8.902, 9.079], [11.338, 3.965, 9.885], [10.569, 3.004, 0.845], [1.211, 1.675, 10.805], [3.333, 6.072, 3.549], [2.688, 10.306, 5.909], [5.885, 10.392, 3.417], [4.87, 7.526, 7.993], [3.228, 3.176, 3.585], [7.116, 1.248, 7.221], [8.521, 4.898, 11.021], [7.239, 9.977, 8.506], [4.457, 10.637, 1.082], [0.164, 10.061, 6.969], [5.702, 8.902, 10.536], [2.569, 4.256, 10.842], [2.431, 8.864, 8.447], [2.026, 7.26, 10.811], [2.598, 4.551, 5.963], [5.715, 4.541, 3.551], [5.069, 0.188, 5.741]], "Si": [[7.477, 5.429, 0.943], [10.99, 3.695, 8.146], [5.059, 0.976, 0.424], [3.414, 8.9, 5.197], [5.945, 10.317, 5.145], [6.996, 3.814, 2.622], [1.857, 10.211, 7.434], [5.927, 4.546, 5.286], [7.764, 11.147, 7.248], [6.641, 10.326, 10.153], [3.393, 3.115, 5.322], [0.34, 9.578, 0.379], [8.213, 8.448, 8.399], [3.36, 6.006, 5.294], [0.217, 1.645, 0.767], [5.122, 6.164, 0.581], [1.842, 4.536, 7.539], [9.057, 4.395, 3.61], [5.52, 1.585, 6.653], [9.13, 6.462, 2.421], [8.174, 4.985, 5.759], [11.218, 0.782, 3.258], [10.005, 1.269, 8.484], [1.422, 3.225, 10.058], [11.206, 10.301, 5.164], [2.879, 1.619, 7.822], [5.674, 7.451, 6.411], [3.245, 7.52, 2.513], [3.863, 3.4, 0.232], [8.953, 8.072, 4.145], [8.83, 10.369, 4.49], [4.095, 4.592, 2.94], [10.709, 6.566, 0.649], [1.112, 0.197, 9.849], [8.354, 10.189, 0.465], [3.401, 0.244, 5.263], [8.057, 7.349, 6.183], [5.61, 7.459, 9.538], [2.801, 1.714, 2.642], [8.717, 4.225, 7.843], [1.349, 7.502, 0.956], [9.575, 2.456, 2.244], [10.448, 11.224, 1.252], [3.118, 7.436, 7.741], [10.332, 4.376, 11.294], [9.932, 8.621, 10.886], [4.413, 9.134, 0.173], [10.496, 10.307, 8.242], [4.252, 10.451, 2.78], [7.746, 2.209, 8.614], [2.906, 5.875, 10.165], [5.598, 1.759, 9.531], [7.384, 10.889, 2.631], [2.488, 8.905, 10.231], [7.189, 1.612, 1.825], [8.142, 5.627, 9.524]]}}, "structure_relaxed_by_dft": {"cubic_cell_side_angstrom": 11.51, "positions_angstrom": {"N": [[2.554, 5.907, 8.421], [1.42, 10.2, 10.62], [4.319, 4.754, 1.239], [3.669, 1.929, 1.176], [5.034, 2.602, 10.839], [4.673, 6.238, 10.391], [5.685, 0.232, 10.37], [4.568, 1.685, 8.109], [2.08, 0.182, 8.371], [5.039, 5.976, 5.756], [7.365, 7.138, 9.349], [7.497, 10.39, 5.741], [5.116, 3.096, 5.802], [3.355, 8.988, 3.438], [4.483, 7.657, 1.27], [5.071, 8.897, 5.598], [3.362, 0.297, 3.524], [9.387, 11.386, 7.509], [10.986, 0.066, 9.329], [2.746, 1.677, 6.032], [2.779, 7.47, 5.999], [2.048, 3.034, 8.428], [1.111, 1.449, 2.27], [9.763, 8.875, 9.098], [11.326, 3.965, 9.904], [10.597, 3.007, 0.892], [1.205, 1.665, 10.792], [3.345, 6.068, 3.534], [2.653, 10.308, 5.883], [5.862, 10.403, 3.426], [4.89, 7.527, 7.977], [3.239, 3.175, 3.576], [7.118, 1.253, 7.205], [8.538, 4.926, 11.061], [7.238, 9.961, 8.517], [4.444, 10.631, 1.073], [0.135, 10.025, 6.955], [5.694, 8.899, 10.534], [2.564, 4.257, 10.841], [2.444, 8.867, 8.432], [2.028, 7.253, 10.783], [2.62, 4.558, 5.957], [5.725, 4.542, 3.557], [5.035, 0.2, 5.746]], "Si": [[7.5, 5.486, 0.99], [10.97, 3.72, 8.161], [5.081, 1.008, 0.42], [3.388, 8.896, 5.182], [5.902, 10.334, 5.153], [7.022, 3.818, 2.653], [1.847, 10.204, 7.416], [5.938, 4.565, 5.292], [7.736, 11.139, 7.259], [6.644, 10.319, 10.168], [3.395, 3.118, 5.314], [0.329, 9.578, 0.336], [8.203, 8.434, 8.399], [3.365, 6.014, 5.28], [0.225, 1.632, 0.76], [5.135, 6.173, 0.576], [1.831, 4.553, 7.523], [9.099, 4.416, 3.657], [5.513, 1.596, 6.639], [9.187, 6.491, 2.487], [8.181, 5.029, 5.769], [11.228, 0.691, 3.206], [9.992, 1.241, 8.467], [1.421, 3.222, 10.054], [11.027, 10.201, 5.217], [2.862, 1.625, 7.808], [5.684, 7.48, 6.387], [3.234, 7.515, 2.5], [3.864, 3.404, 0.224], [9.388, 8.167, 4.255], [8.732, 10.369, 4.487], [4.11, 4.587, 2.93], [10.72, 6.563, 0.668], [1.11, 0.189, 9.832], [8.354, 10.173, 0.488], [3.372, 0.255, 5.257], [8.107, 7.406, 6.182], [5.608, 7.457, 9.531], [2.81, 1.706, 2.64], [8.686, 4.235, 7.851], [1.36, 7.498, 0.932], [9.622, 2.481, 2.337], [10.441, 11.191, 1.214], [3.132, 7.437, 7.726], [10.36, 4.381, 11.335], [9.936, 8.578, 10.9], [4.397, 9.13, 0.166], [10.483, 10.277, 8.261], [4.235, 10.451, 2.769], [7.716, 2.218, 8.609], [2.912, 5.869, 10.153], [5.579, 1.753, 9.516], [7.354, 10.929, 2.643], [2.501, 8.901, 10.215], [7.142, 1.619, 1.843], [8.127, 5.615, 9.56]]}}, "run_times": ["melt and quenches on learned NEPs in LAMMPS, and an anneal on PET-MAD-S 1.6, 6 runs (100 atoms): 4,711 to 5,543 s each on 4 vCPUs (AMD EPYC).", "r²SCAN+rVV10 relaxation in VASP, 6 runs (100 atoms): 404 to 838 s each on 16 vCPUs (AMD EPYC, Intel Xeon).", "r²SCAN response to a field in VASP, 3 runs (100 atoms): 850 to 1,832 s each on 16 vCPUs (AMD EPYC, Intel Xeon).", "r²SCAN response to a field in VASP (again, by damped steps, as the Born charges had missed their sum rule), 3 runs (100 atoms): 3,353 to 4,739 s each on 16 vCPUs (AMD EPYC).", "r²SCAN+rVV10 force constants in VASP, 3 runs (100 atoms): 445 to 784 s each on 16 vCPUs (AMD EPYC, Intel Xeon).", "r²SCAN+rVV10 elastic constants in VASP, 6 runs (100 atoms): 790 to 1,394 s each on 16 vCPUs (AMD EPYC, Intel Xeon).", "HSE06 levels in VASP, 4 runs (100 atoms): 124 to 180 s each on 16 vCPUs (AMD EPYC).", "r²SCAN optical spectrum in VASP, 4 runs (100 atoms): 305 to 549 s each on 16 vCPUs (AMD EPYC, Intel Xeon).", "r²SCAN response to a field in VASP, with no result: 5,510 s on 16 vCPUs (AMD EPYC)."]}